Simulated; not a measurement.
{"formula": "In5As3S3", "space_group": "Pmm2", "property": "spin–orbit splittings at the band edges", "method": {"name": "r²SCAN with spin–orbit coupling", "program": "dft", "known_error": "In our tests on 11 semiconductors with no atom heavier than tellurium, r²SCAN's split-off energies were typically 5% under the measured ones (in Carrier and Wei, arXiv:cond-mat/0403409), while its gaps are usually too narrow, and its spin splittings have had only one test against measurement (Sakano et al., arXiv:1205.3005)."}, "notes": ["The bands, and so the gap, were made self-consistent with spin–orbit coupling, with no atom moved."], "caution": "The crystal's structure or ground state is in some doubt; see the notes after the results.", "structure": {"cell": {"a": 4.167, "b": 12.451, "c": 5.933}, "sites": [["In", "1a", 0, 0, 0], ["In", "2g", 0, 0.3485, 0.0274], ["In", "2h", 0.5, 0.1768, 0.5052], ["As", "1c", 0.5, 0, 0.2634], ["As", "2g", 0, 0.1779, 0.7669], ["S", "1b", 0, 0.5, 0.7775], ["S", "2h", 0.5, 0.3461, 0.2776]], "relaxed_in": "r²SCAN+rVV10", "starting_structure": "a calculated one, made by putting other elements into a structure from the Materials Project or the Crystallography Open Database and relaxing it with the learned potential PET-OMat"}, "values": {"r²SCAN_gap_without_the_coupling_eV": 0.68, "r²SCAN_gap_with_the_coupling_eV": 0.66, "valence_top_at": "Γ", "conduction_bottom_at": "Γ", "valence_spin_splitting_meV": 0, "valence_spin_splitting_coefficient_α_eV_Å": 0.2, "conduction_spin_splitting_meV": 0, "conduction_spin_splitting_coefficient_α_eV_Å": 0.11}, "ground_state": {"method": "r²SCAN+rVV10", "program": "dft", "energy_above_hull_meV_per_atom": 55, "magnetic_order": "none"}, "notes_on_the_results": {"notes": ["Without the coupling, neither edge is a threefold level that lies clear of the other bands, so no split-off energy is given.", "Spins at the valence edge: the band's two branches lie within 1 meV of each other. Near Γ they part by 2αk, with a linear coefficient α of 0.20 eV Å along [1 0 0] and next to nothing across it. The spins keep mostly to one axis, along [0 1 0]. Their component along it makes up 99% of their squared length, with each direction of k weighted by its splitting squared. By the same measure, Rashba's pattern makes up 59%.", "Spins at the conduction edge: the band's two branches lie within 1 meV of each other. Near Γ they part by 2αk, with a linear coefficient α of 0.11 eV Å along [1 0 0] and next to nothing across it. The spins keep mostly to one axis, along [0 1 0]. Their component along it makes up 98% of their squared length, with each direction of k weighted by its splitting squared. By the same measure, Rashba's pattern makes up 36%.", "The remaining notes are on the crystal's structure and ground state.", "At its size, the gap in r²SCAN+rVV10 is typically 20 to 40% too narrow, by our tests, and can be under half the real one."]}, "run_times": {"this_property": ["r²SCAN single point, 2 runs (11 atoms): 13 s (32 k-points) and 29 s (150 k-points) on 4 vCPUs (AMD EPYC).", "r²SCAN single point with band energies (11 atoms, 72 k-points, bands at 111 k-points): 17 s on 16 vCPUs (AMD EPYC).", "r²SCAN single point with band energies (11 atoms, 72 k-points, bands at 15 k-points): 14 s on 4 vCPUs (AMD EPYC).", "r²SCAN+SOC single point with band energies (11 atoms, 60 k-points, with a search for the band edges over many further k-points): 55 s on 16 vCPUs (AMD EPYC).", "Together these used 23 vCPU-minutes."]}}